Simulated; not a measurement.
{"material": "A free film of monoclinic (P2₁/c) ZrO2 with (-111) faces, 6 layers of cations thick, in a 2×1 cell, at its crystal's own lattice, bare, doped with 1 × (2 Al for Zr and 1 O vacancy) in the cell", "series": ["A free film of monoclinic (P2₁/c) ZrO2 with (-111) faces, 6 layers of cations thick, at its crystal's own lattice, bare, doped with 1 × (2 Al for Zr and 1 O vacancy) in the cell. What changes is the cell, in which a larger one dilutes the dopants.", "A free film of a compound in the phase monoclinic (P2₁/c) with (-111) faces, 6 layers of cations thick, in a 2×1 cell, at its crystal's own lattice, bare, doped with 1 × (2 Al for the host's cation and 1 O vacancy) in the cell. What changes is the compound.", "A free film of monoclinic (P2₁/c) ZrO2 with (-111) faces, 6 layers of cations thick, in a 2×1 cell, at its crystal's own lattice, bare, doped with 1 × (a dopant's neutral group) in the cell. What changes is the dopant.", "A free film of ZrO2, 6 layers of cations thick, with 8 in each, at its crystal's own lattice, doped with 1 × (2 Al for Zr and 1 O vacancy) in the cell. What changes is the phase and its face."], "method": "Plane-wave PAW DFT in VASP 6.6.1, with static nuclei and a 600 eV cutoff, on a neutral periodic film of Zr46Al2O95 with 14 Å of vacuum and a dipole correction. It was cut from the crystal's r²SCAN+rVV10 structure (indexed on a cell of 5.130, 5.234 and 5.291 Å at 90.0°, 99.1° and 90.0°), with a face of 13.519 × 7.328 Å at 63.6°. Energies are on a 1×1 k-mesh that is shifted off Γ. Levels are on a 1×2 one with Γ, which can miss a band's edge, and so are HSE06's energies, as differences from r²SCAN+rVV10's. One-shot HSE06 is HSE06's energy and levels on r²SCAN+rVV10's orbitals, without self-consistency. There is no vibrational energy, substrate or electrode. The cell has 48 cation sites, 8 in each layer, so the dopants aren't dilute. At each depth the learned potential PET-MAD, with an electrostatic term of ours, searched their sites and surroundings, from the undoped film's r²SCAN+rVV10 structure. The dopants stay in the named layers of cations, or for an anion beside them, and anything that only balances their charge may lie about a layer further. The middle is only 2 layers under a face's, so it isn't the bulk. It is both central layers, which dopants may share, so the sign of the vacuum's step there can depend on which the search took. r²SCAN+rVV10 relaxed the lowest few, with every atom free and steps from PET-MAD, and the other functionals' values are single points on the lowest that keeps the phase, or failing that the lowest. For the solution energy the undoped film takes up 2 cations of corundum and gives off 2 cations of monoclinic ZrO2. By our own mark, a doped film keeps its phase if the bonds of the half of its cations that lie furthest from the dopants are, as vectors, within 0.16 Å of the undoped film's on average.", "known_errors": ["r²SCAN+rVV10's segregation energies, against 4 estimated from annealed surfaces (Y in ZrO2 and Al2O3, Ca in MgO and Mg in Al2O3): 143% off on average (our mark is 50%), and 3 are too large in size; 4 of 4 have the right sign. This missed our marks. Their trends across dopants, and the solution energies, are unchecked.", "The crystals' ionisation energies in HSE06, one-shot or self-consistent, against 9 from photoemission on oxides and GaN: 7% off on average (our mark is 10%), and 3 are too large in size; the changes between them are 71% off (mark 50%), and 24 of 27 go the right way. This missed our marks.", "A search with twice the effort, from another seed, found a lower form, by over 0.05 eV a cell, in 3 of 35 of the dopants' depths that keep their phase. The largest gain was 1.05 eV a cell, or 70% of their mean solution energy.", "In PBEsol, Quantum ESPRESSO's energies for each area differ from VASP's by 1.1% on average, in 82 of our bare films.", "On average over the 319 of our bare ZrO2 films that had both, one-shot HSE06 differs from self-consistent HSE06 by 0.2% in the energy for each area, +0.05 eV (+0.6%) in the ionisation energy and +0.12 eV (+2.4%) in the gap.", "A dopant's own empty level may be further off. One-shot gaps are wider than self-consistent ones by 10% in TiO2, 32% in CeO2, and within 5% of them in our other compounds that had both.", "A doped film often has several nearly tied forms, and which is lowest can change the vacuum's step by 1 eV, or as much as its whole size."], "thickness_at_the_crystal's_density_nm": 1.9, "segregation_energy_eV_per_Al": {"about": "The film's energy with the dopants there, over that with them in its middle.", "in the top layer": {"r²SCAN+rVV10": -1.002, "r²SCAN": -0.882, "PBEsol": -0.848, "LDA": -0.948, "one-shot HSE06": -0.788, "methods_agree_on_the_sign": "yes"}, "in the second layer": {"r²SCAN+rVV10": -0.203, "r²SCAN": -0.171, "PBEsol": -0.239, "LDA": -0.304, "one-shot HSE06": -0.195, "methods_agree_on_the_sign": "yes"}}, "about_the_edges": "Against the vacuum beside each face. The film's own edges are its last filled and first empty levels, wherever in the film they lie.", "the_undoped_film's_own_edges_eV": {"r²SCAN+rVV10": {"top": {"ionisation_energy": 6.85, "electron_affinity": 2.96}, "bottom": {"ionisation_energy": 6.85, "electron_affinity": 2.96}, "gap": 3.89}, "one-shot HSE06": {"top": {"ionisation_energy": 7.6, "electron_affinity": 2.52}, "bottom": {"ionisation_energy": 7.6, "electron_affinity": 2.52}, "gap": 5.08}}, "about_the_sites": "Coordinations are Hoppe's effective ones, with their weighted bond lengths, and charges are Bader's. A vacancy's place is the undoped film's O site that is left over when the others are paired with the doped film's anions. Those often move so that two or more sites share the vacancy, and another of them, a few Å away, could then as well have been given.", "with_the_dopants": {"in the top layer": {"search": "PET-MAD relaxed 799 starts, of which 0 left the phase, and r²SCAN+rVV10 relaxed 3. Of PET-MAD's starts, 3 came from the forms that like dopants or hosts take. The others ended +0.16 and +0.33 eV from this one.", "r²SCAN+rVV10_change_in_the_bonds_far_from_them_A": 0.02, "that_change_in_each_layer_from_the_top_A": [0.44, 0.15, 0.06, 0.03, 0.01, 0.01], "solution_energy_eV_per_Al": {"r²SCAN+rVV10": 0.687, "r²SCAN": 0.697, "PBEsol": 0.706, "LDA": 0.825, "one-shot HSE06": 0.762, "methods_agree_on_the_sign": "yes"}, "change_from_the_undoped_film_in_the_top's_vacuum_over_the_bottom's_eV": {"r²SCAN+rVV10": -0.39, "r²SCAN": -0.39, "PBEsol": -0.36, "LDA": -0.36}, "the_film's_own_edges_eV": {"r²SCAN+rVV10": {"top": {"ionisation_energy": 6.47, "electron_affinity": 2.56}, "bottom": {"ionisation_energy": 6.85, "electron_affinity": 2.95}, "gap": 3.9}, "one-shot HSE06": {"top": {"ionisation_energy": 7.22, "electron_affinity": 2.12}, "bottom": {"ionisation_energy": 7.6, "electron_affinity": 2.51}, "gap": 5.09}}, "r²SCAN+rVV10_sites": [{"what": "Al", "depth_under_the_top_layer_A": 0.42, "coordination": 4.8, "bond_A": 1.88, "bader_charge_e": 2.5}, {"what": "Al", "depth_under_the_top_layer_A": 0.27, "distances_to_those_before_A": [3.56], "coordination": 4.8, "bond_A": 1.873, "bader_charge_e": 2.5}, {"what": "O vacancy", "depth_under_the_top_layer_A": -0.19, "distances_to_those_before_A": [2.53, 2.3]}]}, "in the second layer": {"search": "PET-MAD relaxed 842 starts, of which 0 left the phase, and r²SCAN+rVV10 relaxed 3. Of PET-MAD's starts, 4 came from the forms that like dopants or hosts take. The others ended +0.13 and +0.14 eV from this one.", "r²SCAN+rVV10_change_in_the_bonds_far_from_them_A": 0.02, "that_change_in_each_layer_from_the_top_A": [0.23, 0.31, 0.1, 0.03, 0.01, 0.0], "solution_energy_eV_per_Al": {"r²SCAN+rVV10": 1.486, "r²SCAN": 1.408, "PBEsol": 1.315, "LDA": 1.469, "one-shot HSE06": 1.355, "methods_agree_on_the_sign": "yes"}, "change_from_the_undoped_film_in_the_top's_vacuum_over_the_bottom's_eV": {"r²SCAN+rVV10": -0.21, "r²SCAN": -0.21, "PBEsol": -0.2, "LDA": -0.2}, "the_film's_own_edges_eV": {"r²SCAN+rVV10": {"top": {"ionisation_energy": 6.65, "electron_affinity": 2.74}, "bottom": {"ionisation_energy": 6.85, "electron_affinity": 2.95}, "gap": 3.91}, "one-shot HSE06": {"top": {"ionisation_energy": 7.39, "electron_affinity": 2.3}, "bottom": {"ionisation_energy": 7.6, "electron_affinity": 2.5}, "gap": 5.1}}, "r²SCAN+rVV10_sites": [{"what": "Al", "depth_under_the_top_layer_A": 3.25, "coordination": 5.9, "bond_A": 1.951, "bader_charge_e": 2.53}, {"what": "Al", "depth_under_the_top_layer_A": 3.05, "distances_to_those_before_A": [3.8], "coordination": 5.8, "bond_A": 1.946, "bader_charge_e": 2.52}, {"what": "O vacancy", "depth_under_the_top_layer_A": 2.4, "distances_to_those_before_A": [2.35, 2.36]}]}, "in the middle": {"search": "PET-MAD relaxed 893 starts, of which 0 left the phase, and r²SCAN+rVV10 relaxed 3. Of PET-MAD's starts, 5 came from the forms that like dopants or hosts take. The others ended +0.12 and +0.14 eV from this one.", "r²SCAN+rVV10_change_in_the_bonds_far_from_them_A": 0.04, "that_change_in_each_layer_from_the_top_A": [0.05, 0.11, 0.32, 0.08, 0.03, 0.02], "solution_energy_eV_per_Al": {"r²SCAN+rVV10": 1.689, "r²SCAN": 1.579, "PBEsol": 1.554, "LDA": 1.773, "one-shot HSE06": 1.55, "methods_agree_on_the_sign": "yes"}, "change_from_the_undoped_film_in_the_top's_vacuum_over_the_bottom's_eV": {"r²SCAN+rVV10": -0.06, "r²SCAN": -0.06, "PBEsol": -0.06, "LDA": -0.06}, "the_film's_own_edges_eV": {"r²SCAN+rVV10": {"top": {"ionisation_energy": 6.78, "electron_affinity": 2.91}, "bottom": {"ionisation_energy": 6.84, "electron_affinity": 2.97}, "gap": 3.87}, "one-shot HSE06": {"top": {"ionisation_energy": 7.53, "electron_affinity": 2.46}, "bottom": {"ionisation_energy": 7.59, "electron_affinity": 2.52}, "gap": 5.07}}, "r²SCAN+rVV10_sites": [{"what": "Al", "depth_under_the_top_layer_A": 6.26, "coordination": 4.8, "bond_A": 1.893, "bader_charge_e": 2.5}, {"what": "Al", "depth_under_the_top_layer_A": 6.09, "distances_to_those_before_A": [2.89], "coordination": 4.9, "bond_A": 1.892, "bader_charge_e": 2.51}, {"what": "O vacancy", "depth_under_the_top_layer_A": 6.08, "distances_to_those_before_A": [2.42, 2.28]}]}}, "r²SCAN+rVV10_structure_with_the_dopants_in_the_top_layer": {"cell_A": [[13.519, 0.0, 0.0], [3.255, 6.566, 0.0], [0.0, 0.0, 32.2]], "fractional_positions": {"O": "0.2186 0.8851 0.7830; 0.4162 0.0082 0.7678; 0.6856 0.5222 0.7641; 0.1831 0.5177 0.7623; 0.9318 0.0196 0.7606; 0.5457 0.1765 0.7606; 0.9940 0.3494 0.7569; 0.4019 0.5460 0.7473; 0.7768 0.7765 0.7465; 0.2314 0.1994 0.7243; 0.7450 0.1813 0.7236; 0.0041 0.6918 0.7193; 0.5171 0.7168 0.7158; 0.1859 0.8539 0.7059; 0.3894 0.2455 0.6881; 0.6190 0.9636 0.6878; 0.8843 0.2753 0.6861; 0.0697 0.3632 0.6747; 0.5705 0.3688 0.6745; 0.8430 0.8988 0.6701; 0.3429 0.8925 0.6693; 0.6862 0.5543 0.6580; 0.1860 0.5422 0.6577; 0.0449 0.9162 0.6403; 0.3936 0.5566 0.6284; 0.8920 0.5649 0.6273; 0.5389 0.9072 0.6236; 0.1708 0.0805 0.6206; 0.6734 0.0880 0.6181; 0.3450 0.2240 0.6099; 0.8464 0.2191 0.6087; 0.0479 0.5925 0.5888; 0.5531 0.5688 0.5886; 0.2225 0.7244 0.5772; 0.7244 0.7267 0.5762; 0.5016 0.2479 0.5703; 0.0023 0.2509 0.5701; 0.3462 0.8937 0.5604; 0.8450 0.8992 0.5584; 0.2068 0.2663 0.5416; 0.7064 0.2676 0.5385; 0.0479 0.9176 0.5294; 0.5484 0.9156 0.5288; 0.3272 0.4391 0.5234; 0.8267 0.4432 0.5229; 0.5019 0.5743 0.5111; 0.0041 0.5715 0.5110; 0.2022 0.9553 0.4909; 0.7020 0.9538 0.4902; 0.3776 0.0862 0.4790; 0.8781 0.0873 0.4783; 0.1571 0.6103 0.4724; 0.6562 0.6102 0.4720; 0.4992 0.2584 0.4602; 0.9991 0.2589 0.4600; 0.3600 0.6304 0.4439; 0.8603 0.6308 0.4436; 0.2018 0.2794 0.4315; 0.7016 0.2794 0.4312; 0.9813 0.8031 0.4248; 0.4806 0.8033 0.4247; 0.1586 0.9319 0.4131; 0.6583 0.9320 0.4128; 0.3521 0.3267 0.3924; 0.8517 0.3279 0.3921; 0.5317 0.4505 0.3807; 0.0319 0.4504 0.3807; 0.3096 0.9773 0.3741; 0.8098 0.9773 0.3740; 0.1532 0.6219 0.3615; 0.6529 0.6219 0.3613; 0.0131 0.9992 0.3465; 0.5129 0.9991 0.3463; 0.3566 0.6466 0.3329; 0.8566 0.6464 0.3329; 0.1337 0.1712 0.3261; 0.6336 0.1713 0.3260; 0.3125 0.2850 0.3141; 0.8127 0.2845 0.3140; 0.0096 0.6916 0.2946; 0.5096 0.6911 0.2946; 0.1843 0.8245 0.2837; 0.6842 0.8245 0.2836; 0.4613 0.3487 0.2775; 0.9615 0.3487 0.2774; 0.3003 0.9930 0.2539; 0.8002 0.9930 0.2538; 0.1659 0.3547 0.2445; 0.6658 0.3547 0.2445; 0.0164 0.0222 0.2337; 0.5162 0.0225 0.2337; 0.2831 0.5342 0.2305; 0.7832 0.5340 0.2305; 0.9721 0.6669 0.2170; 0.4719 0.6670 0.2170", "Zr": "0.1071 0.8267 0.7552; 0.3576 0.3015 0.7481; 0.8557 0.3311 0.7464; 0.6104 0.8663 0.7435; 0.3304 0.8680 0.7393; 0.5813 0.4076 0.7386; 0.2465 0.2251 0.6580; 0.7465 0.2311 0.6573; 0.0078 0.6759 0.6507; 0.5061 0.6846 0.6491; 0.2290 0.7715 0.6444; 0.7253 0.7814 0.6417; 0.4967 0.2044 0.6388; 0.9920 0.2248 0.6365; 0.4054 0.5783 0.5609; 0.9041 0.5876 0.5599; 0.1668 0.0319 0.5522; 0.6643 0.0371 0.5513; 0.3860 0.1285 0.5489; 0.8840 0.1342 0.5467; 0.1475 0.5788 0.5395; 0.6455 0.5806 0.5394; 0.0586 0.9465 0.4621; 0.5581 0.9462 0.4619; 0.3206 0.3936 0.4550; 0.8198 0.3954 0.4544; 0.5378 0.4958 0.4494; 0.0382 0.4957 0.4492; 0.3009 0.9421 0.4412; 0.8005 0.9426 0.4409; 0.2111 0.3122 0.3648; 0.7108 0.3124 0.3647; 0.9735 0.7615 0.3563; 0.4733 0.7615 0.3563; 0.1934 0.8566 0.3503; 0.6933 0.8565 0.3501; 0.4524 0.3126 0.3432; 0.9524 0.3127 0.3431; 0.1230 0.1282 0.2616; 0.6228 0.1284 0.2615; 0.3680 0.6777 0.2614; 0.8680 0.6778 0.2613; 0.3433 0.2362 0.2529; 0.8433 0.2361 0.2528; 0.1000 0.6794 0.2445; 0.5999 0.6793 0.2444", "Al": "0.0909 0.4168 0.7331; 0.8563 0.9002 0.7286"}}, "run_times": ["a crystal's r²SCAN+rVV10 relaxation in VASP, with steps from PET-MAD (12 atoms): 274 s on 16 vCPUs (AMD EPYC).", "a search of the faces with the learned potential PET-MAD, 4 runs (72 to 144 atoms): 107 to 793 s each on 16 vCPUs (Intel Xeon).", "a film's r²SCAN+rVV10 relaxation in VASP, with steps from PET-MAD (72 atoms): 894 s on 16 vCPUs (AMD EPYC).", "a film's r²SCAN+rVV10 relaxation in VASP, with steps from PET-MAD, 11 runs (143 to 144 atoms): 1,074 to 2,716 s each on 32 vCPUs (AMD EPYC, Intel Xeon).", "a search of the dopants' sites with the learned potential PET-MAD, 12 runs (143 atoms): 472 to 817 s each on 32 vCPUs (AMD EPYC, Intel Xeon).", "a search of the dopants' sites with the learned potential PET-MAD, 3 runs (143 atoms): 116 to 186 s each on 8 vCPUs (AMD EPYC).", "a film's single points in VASP, in r²SCAN+rVV10, r²SCAN, PBEsol and the LDA, with Bader's charges by critic2, 4 runs (143 to 144 atoms): 3,790 to 4,543 s each on 32 vCPUs (AMD EPYC, Intel Xeon).", "a film's one-shot HSE06 single point in VASP, after one in r²SCAN+rVV10, 4 runs (143 to 144 atoms): 3,124 to 5,152 s each on 32 vCPUs (AMD EPYC).", "a crystal's single points in VASP, in r²SCAN+rVV10, r²SCAN, PBEsol and the LDA, with Bader's charges by critic2, 2 runs (10 to 24 atoms): 283 to 361 s each on 8 vCPUs (AMD EPYC).", "a crystal's one-shot HSE06 single point in VASP, after one in r²SCAN+rVV10 (24 atoms): 288 s on 16 vCPUs (AMD EPYC).", "a crystal's r²SCAN+rVV10 relaxation in VASP, with steps from PET-MAD (10 atoms): 385 s on 8 vCPUs (AMD EPYC).", "a crystal's one-shot HSE06 single point in VASP, after one in r²SCAN+rVV10, 2 runs (10 to 12 atoms): 153 to 197 s each on 8 vCPUs (AMD EPYC).", "a crystal's single points in VASP, in r²SCAN+rVV10, r²SCAN, PBEsol and the LDA, with Bader's charges by critic2 (12 atoms): 179 s on 16 vCPUs (AMD EPYC)."]}